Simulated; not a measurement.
{"formula": "CuAsF5", "space_group": "C2/c", "property": "effective masses", "method": {"name": "r²SCAN+rVV10 without spin–orbit coupling or phonons, as the bare bands' conductivity masses, averaged over each edge's carriers at 300 K", "program": "The DFT code and BoltzTraP2 26.3.1", "known_error": "We have no test on magnets or on bands as narrow as its electrons' and holes', whose masses depend strongly on the functional, and whose real carriers often hop as small polarons."}, "notes": ["A carrier's mass is the harmonic mean over directions.", "The distance to the next band is the least at one k-point, among the states within 0.1 eV of the edge.", "The moments are held in their order, which a real crystal may have lost at 300 K. Another order, even of nearly the same energy, can halve or double a heavy mass.", "Values are capped at 50 mₑ. A heavier mass is only rough, and the interpolation's noise can make it far too light.", "Coordinates of k are in the reciprocal axes of the conventional cell.", "The remaining notes are on the crystal's structure and ground state.", "Without a U, the gap in r²SCAN+rVV10 of a compound with moments on an open d shell can be several times too narrow.", "r²SCAN+rVV10 can choose the wrong magnetic order, or give one to a crystal that really has none."], "caution": "Some of these results are doubtful; see the notes after them.", "structure": {"cell": {"a": 6.682, "b": 7.729, "c": 7.193, "beta": 100.56}, "sites": [["Cu", "4a", 0, 0, 0], ["As", "4e", 0, 0.4385, 0.25], ["F", "4e", 0, 0.9343, 0.25], ["F", "8f", 0.1197, 0.2794, 0.1366], ["F", "8f", 0.2245, 0.4204, 0.4745]], "relaxed_in": "r²SCAN+rVV10", "starting_structure": "a calculated one from the Alexandria database"}, "values": {"electron_mass_mₑ": 20, "electron_masses_by_direction_mₑ": {"at 13° from the normal to the bc plane": 11, "at 13° from c": 24, "along b": "over 50"}, "electron_mass_within_layers_mₑ": 15, "electron_density_of_states_mass_mₑ": 16, "effective_density_of_conduction_states_at_300_K_per_cm3": 1.7e+21, "conduction_bottom_at": "Γ", "distance_to_the_next_conduction_band_of_its_spin_eV": 2.96, "hole_mass_mₑ": 8.7, "hole_masses_by_direction_mₑ": {"at 8° from the normal to the ab plane": 7.1, "at 8° from a": 9.9, "along b": 9.9}, "hole_mass_within_layers_mₑ": 8.2, "hole_density_of_states_mass_mₑ": 6.5, "effective_density_of_valence_states_at_300_K_per_cm3": 4.2e+20, "valence_top_at": "zone-boundary point k = (0, 1, 0)", "distance_to_the_next_valence_band_of_its_spin_eV": 0.25}, "ground_state": {"method": "r²SCAN+rVV10", "program": "dft", "energy_above_hull_meV_per_atom": 59, "magnetic_order": "antiferromagnetic"}, "notes_on_the_results": {"notes": ["Electrons, whose edge lies at Γ: 10.8 mₑ at 13° from the normal to the bc plane, 24.4 at 13° from c and 78 along b, with a harmonic mean of 20.4. Within the layers the mass runs from 10.8 mₑ at 13° from the normal to the bc plane to 24.4 at 13° from c, with a harmonic mean of 14.9. Their density-of-states mass, with all bands and valleys, is 16.3 mₑ. At the edge's own wavevector, the next band of its spin lies 3.37 eV higher. Among the states within 0.1 eV of the edge, that vertical distance falls to about 2.96 eV.", "The gap of these bands, 1.93 eV, is well under HSE06's, 4.70, but HSE06 can overstate the gaps of such compounds, so either may be the nearer."]}, "run_times": {"this_property": ["r²SCAN+rVV10 single point with band energies, 4 runs (14 atoms, 240 k-points, spin-polarised): from 23 s (bands at 146 k-points) to 38 s (bands at 320 k-points) on 16 vCPUs (AMD EPYC), summing to 2.2 min.", "BoltzTraP2, band interpolation and Boltzmann transport (14 atoms, 6 bands, 415 irreducible k-points): 5 s on 4 vCPUs (Intel Xeon).", "Together these used 35 vCPU-minutes."]}}